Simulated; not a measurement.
{"formula": "Cs2RuBr2F4", "space_group": "Fmmm", "property": "effective masses", "method": {"name": "r²SCAN+rVV10 without spin–orbit coupling or phonons, as the bare bands' conductivity masses, averaged over each edge's carriers at 300 K", "program": "The DFT code and BoltzTraP2 26.3.1"}, "notes": ["A carrier's mass is the harmonic mean over directions.", "The distance to the next band is the least at one k-point, among the states within 0.1 eV of the edge.", "The moments are held in their order, which a real crystal may have lost at 300 K. Another order, even of nearly the same energy, can halve or double a heavy mass.", "Values are capped at 50 mₑ. A heavier mass is only rough, and the interpolation's noise can make it far too light.", "The remaining notes are on the crystal's structure and ground state.", "Without a U, the gap in r²SCAN+rVV10 of a compound with moments on an open d shell can be several times too narrow.", "r²SCAN+rVV10 can choose the wrong magnetic order, or give one to a crystal that really has none."], "caution": "Some of these results are doubtful; see the notes after them.", "structure": {"cell": {"a": 8.392, "b": 9.699, "c": 10.412}, "sites": [["Cs", "8f", 0.25, 0.25, 0.25], ["Ru", "4a", 0, 0, 0], ["Br", "8g", 0.2962, 0, 0], ["F", "8h", 0, 0.1954, 0], ["F", "8i", 0, 0, 0.1886]], "relaxed_in": "r²SCAN+rVV10", "starting_structure": "a calculated one from the Alexandria database"}, "values": {"electron_mass_mₑ": 14, "electron_masses_by_direction_mₑ": {"along a": 6.0, "along b": 21, "along c": "over 50"}, "electron_density_of_states_mass_mₑ": 12, "effective_density_of_conduction_states_at_300_K_per_cm3": 1.1e+21, "distance_to_the_next_conduction_band_of_its_spin_eV": 0.28, "hole_mass_mₑ": 4.2, "hole_masses_by_direction_mₑ": {"along a": 2.3, "along c": 3.5, "along b": "over 50"}, "hole_density_of_states_mass_mₑ": 4.6, "effective_density_of_valence_states_at_300_K_per_cm3": 2.5e+20, "distance_to_the_next_valence_band_of_its_spin_eV": 0.59}, "ground_state": {"method": "r²SCAN+rVV10", "program": "dft", "energy_above_hull_meV_per_atom": 30, "magnetic_order": "antiferromagnetic"}, "notes_on_the_results": {"notes": ["Electrons: 6.05 mₑ along a, 20.6 along b and 210 along c, with a harmonic mean of 13.7. Their density-of-states mass, with all bands and valleys, is 12.5 mₑ. At the edge's own wavevector, the next band of its spin lies 0.39 eV higher. Among the states within 0.1 eV of the edge, that vertical distance falls to about 0.28 eV.", "Holes: 2.32 mₑ along a, 3.53 along c and 640 along b, with a harmonic mean of 4.19. Their density-of-states mass, with all bands and valleys, is 4.62 mₑ. At the edge's own wavevector, the next band of its spin lies 0.60 eV lower. Among the states within 0.1 eV of the edge, that vertical distance falls to about 0.59 eV.", "The gap of these bands, 0.55 eV, is well under HSE06's, 2.07, so their edges may be other states than the real ones, or have other shapes.", "The magnetic cell is twice as large as the crystal's primitive cell. That folds the bands, so the next band can be the same one, brought from another wavevector.", "The remaining notes are on the crystal's structure and ground state.", "The crystal's relaxation began in space group I4/mmm with 9 atoms in the primitive cell, and didn't keep that symmetry.", "The ground state leaves out spin–orbit coupling, which is strong on Ru, and can change or remove the moments, and with them the order and any gap."], "on_the_method": {"known_error": "We have no test on magnets or on bands as narrow as its electrons' and holes', whose masses depend strongly on the functional, and whose real carriers often hop as small polarons."}}, "run_times": {"this_property": ["r²SCAN+rVV10 single point with band energies, 5 runs (18 atoms, 108 k-points, spin-polarised): from 7 s (bands at 1 k-point) to 1.8 min (bands at 184 k-points) on 16 vCPUs, summing to 3.9 min.", "BoltzTraP2, band interpolation and Boltzmann transport (18 atoms, 6 bands, 176 irreducible k-points): 5 s on 4 vCPUs (AMD EPYC).", "Together these used 63 vCPU-minutes."]}}